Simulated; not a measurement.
{"formula": "GdFeO3", "space_group": "Pnma", "property": "relaxed structure and ground state", "method": {"name": "rVV10", "program": "VASP 6.6.1", "in_general": "The crystal is relaxed with density functional theory in VASP, a plane-wave PAW code, using rVV10, a nonlocal van der Waals functional, with spin. DFT starts from a learned potential's guess (PET-MAD or PET-OMat) where that lies near the starting structure, and from the starting structure too where the guess goes far. A few collinear magnetic orders are tried wherever a moment survives, and the relaxation keeps the starting symmetry unless such an order lowers it. All this is at 0 K, for perfectly ordered crystals, without zero-point energy, spin–orbit coupling or a Hubbard U. VASP gives the energies, forces and stresses, and our own optimiser moves the atoms and the cell, with the stress corrected for the finite cutoff.", "caveats": ["This functional's exchange is a GGA's, which makes a magnetic insulator's gap far too narrow, or closes it. In our test rev-vdW-DF2 gave NiCl₂ 1.0 eV, where HSE06 gave 4.2."]}, "notes": ["This functional's exchange is a GGA's, which makes a magnetic insulator's gap far too narrow, or closes it. In our test rev-vdW-DF2 gave NiCl₂ 1.0 eV, where HSE06 gave 4.2."], "values": {"volume_Å3_per_atom": 11.81, "density_g_per_cm3": 7.34, "formation_energy_eV_per_atom": -2.587, "band_gap_eV": 0.5, "least_direct_gap_eV": 0.5, "magnetic_order": "antiferromagnetic", "net_spin_moment_μB_per_formula_unit": 0.0, "largest_atomic_spin_moment_μB": 6.78}, "structure": {"cell": {"a": 5.711, "b": 7.699, "c": 5.374}, "sites": [["Gd", "4c", 0.0683, 0.25, 0.4826], ["Fe", "4a", 0, 0, 0], ["O", "4c", 0.465, 0.25, 0.605], ["O", "8d", 0.1959, 0.5538, 0.6946]], "relaxed_in": "rVV10", "starting_structure": "a measured one from the Crystallography Open Database", "before_relaxation": {"space_group": "Pnma", "cell": {"a": 5.609, "b": 7.669, "c": 5.349}, "sites": [["Gd", "4c", 0.0629, 0.25, 0.4846], ["Fe", "4a", 0, 0, 0], ["O", "4c", 0.4569, 0.25, 0.6116], ["O", "8d", 0.1979, 0.5521, 0.696]]}}, "measured": ["Measured at an unlisted temperature: a = 5.609 Å, b = 7.669 Å and c = 5.349 Å (Blasco et al., Journal of Solid State Chemistry 179, 898, 2006; COD 1528359). The relaxed volume is 2.7% larger. In the measured cell, the relaxed fractional coordinates put every atom within 0.06 Å of its measured place."], "notes_on_the_results": {"notes": ["Relaxed GdFeO₃: space group Pnma, 20 atoms in the primitive cell, 11.81 Å³ per atom, 7.34 g/cm³", "Neighbours: Gd has 8 O at 2.29 to 2.70 Å [1 more O at 3.21 Å]. Fe has 6 O (2 at 2.02, 2 at 2.03 and 2 at 2.07 Å) [FeO₆ octahedron]. O1 has 2 Fe at 2.02 Å (145° apart) and 2 Gd at 2.29 and 2.36 Å. O2 has 2 Fe at 2.03 and 2.07 Å (146° apart) and 3 Gd (1 at 2.34, 1 at 2.55 and 1 at 2.70 Å). The shortest Gd–Fe distance is 3.13 Å, Gd–Gd 3.80 Å and Fe–Fe 3.85 Å.", "Formation energy: −2.587 eV per atom, from hcp Gd (space group P6_3/mmc, antiferromagnetic in rVV10, unlike the real metal), ferromagnetic bcc Fe (space group Im-3m) and O₂ molecules.", "Magnetism: undecided, since the lowest states are too close to rank with confidence. One has a net moment of 3.5 μB per formula unit, and the results here are for another, which is antiferromagnetic, with no net moment. Fe spins are opposed in all of the Fe–Fe pairs at 3.85 Å and in all at 3.92 Å. Gd spins are opposed in all of the Gd–Gd pairs at 3.80 Å and in all at 3.93 Å. The spins form (011) layers 1.2 Å apart, two up and two down. The pairs of Fe spins that O bridges at over 140° are Fe–O–Fe at 3.85 Å (145°) and 3.92 Å (146°), all opposed. The moments within atomic spheres, whose radii are about 0.4 of each atom's shortest bond and so grow with it, are Gd ±6.78, Fe ±3.49 μB.", "This is the lowest state found from 50 collinear starts. On one structure close to the final one, rougher runs with fewer k-points give the states these energies in meV per Gd or Fe atom, by the share of pairs that are opposed: this order (all of Fe–Fe at 3.85 Å, all at 3.92 Å, all of Gd–Gd at 3.80 Å and half of Fe–Gd at 3.13 Å), −99; all of Fe–Fe at 3.85 Å, all at 3.92 Å, none of Gd–Gd at 3.80 Å and half of Fe–Gd at 3.13 Å, −98; none of Fe–Fe at 3.85 Å, all at 3.92 Å, all of Gd–Gd at 3.80 Å and all of Fe–Gd at 3.13 Å, −53; Fe opposed to Gd (none of Fe–Fe at 3.85 Å, none at 3.92 Å, none of Gd–Gd at 3.80 Å and all of Fe–Gd at 3.13 Å), −8.0; parallel (2.8 μB on Fe), 0. With each relaxed and with the full k-points, this state lies 63 meV per Gd or Fe atom below parallel spins. The list leaves out further states, from −50 up. In the list, the states at −53, −8.0 and 0 are metals.", "Band gap (rVV10): 0.50 eV, direct, at the zone-boundary point k = (0, 0.5, 0.5). Here k is in the reciprocal axes of the conventional cell."]}, "run_times": {"this_calculation": ["VASP, rVV10 single point, 63 runs (spin-polarised): from 4.9 min (20 atoms, 72 k-points, light settings) to 7.1 h (40 atoms, 96 k-points) on 32 vCPUs, summing to 35 h.", "The learned potential PET-OMat, finite-difference Hessian to precondition DFT's relaxation, 9 runs: from 7 s to 17 s (both of those: 20 atoms) on 4 vCPUs, summing to 1.9 min.", "VASP, rVV10 relaxation, 8 runs (20 atoms, spin-polarised): from 15 min (54 k-points, 4 steps) to 2.3 h (192 k-points, 3 steps) on 32 vCPUs, summing to 6.4 h.", "VASP, rVV10 relaxation, unfinished (40 atoms, 48 k-points, spin-polarised): 10 h on 32 vCPUs (AMD EPYC).", "VASP, rVV10 single point with band energies (20 atoms, 96 k-points, bands at 181 k-points, spin-polarised): 31 min on 32 vCPUs (AMD EPYC).", "Together these used 1669 vCPU-hours."]}}